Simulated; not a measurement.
{"formula": "VSe2", "space_group": "C2/m", "property": "electric field gradients and quadrupole couplings", "method": {"name": "r²SCAN+rVV10", "program": "dft", "known_error": "In our tests on 74 crystals, none a known magnet or with a U, 83 quadrupole couplings lay typically 10% from the measured ones, but small ones can be far off, and in four salts with nearly degenerate d orbitals Fe's Mössbauer splittings were mostly 1.6 to 3 times too large."}, "notes": ["The gradients are for atoms at rest. Vzz is the tensor's principal value of largest size. A coupling is the size of eQVzz/h, for the isotope's tabulated quadrupole moment Q (Stone, IAEA, INDC(NDS)-0833, 2021).", "The gradients are those of the magnetic state, whose order, uneven filling of the orbitals or slight distortion can give a site a gradient or an asymmetry that the structure's symmetry forbids. Where it makes a site's atoms differ, the largest is given. An NQR line leaves out the hyperfine field of that order, which would split it.", "The remaining notes are on the crystal's structure and ground state.", "Without a U, r²SCAN+rVV10 can turn an insulating sulfide or selenide with moments into a metal, as r²SCAN did GaV₄S₈ in our tests, though most such metals had no gap in HSE06 either.", "r²SCAN+rVV10 can give a metal moments that are too large, or that the real one lacks, and can choose the wrong order."], "caution": "Some of these results are doubtful; see the notes after them.", "values": {"sites": {"V": {"Vzz_1e21_V_per_m2": -2.4, "asymmetry": 0.51, "Vzz_axis": "at 63° to its shortest bond (to Se)", "isotope": "51V", "quadrupole_coupling_size_MHz": 3.02, "highest_NQR_line_MHz": 0.629}, "Se": {"Vzz_1e21_V_per_m2": -9.33, "asymmetry": 0.17}}}, "structure": {"cell": {"a": 5.83, "b": 3.465, "c": 6.11, "beta": 90.21}, "sites": [["V", "2a", 0, 0, 0], ["Se", "4i", 0.3327, 0, 0.7496]], "relaxed_in": "r²SCAN+rVV10", "starting_structure": "a guess, made by putting other elements into a known structure and scaling its cell"}, "ground_state": {"method": "r²SCAN+rVV10", "program": "dft", "energy_above_hull_meV_per_atom": 10, "magnetic_order": "ferromagnetic"}, "notes_on_the_results": {"notes": ["By Löwdin's projections, V's d orbitals hold 3.76 electrons, and dxy + dx²−y² − (dxz + dyz)/2 − dz² is −0.03, with z along the axis of Vzz. These counts move charge from anions to cations, so they compare only between sites with like neighbours, and to about 0.03 electron. A positive imbalance makes Vzz more positive, but uneven p orbitals, which aren't counted, often outweigh it.", "At Se, a coarser mesh of k-points may change the gradient by up to a quarter, or by 0.04 × 10²¹ V/m² where it is small.", "The remaining notes are on the crystal's structure and ground state.", "The crystal's relaxation began in space group C2/m with 9 atoms in the primitive cell, and ended within 0.03 Å of a smaller cell in that group."]}, "run_times": {"this_property": ["r²SCAN+rVV10 single point with electric field gradients, 2 runs (9 atoms, spin-polarised): 2.5 min (2,304 k-points) and 4.5 min (1,120 k-points) on 16 vCPUs (Intel Xeon).", "r²SCAN+rVV10 single point (9 atoms, 480 k-points, spin-polarised): 92 s on 16 vCPUs (Intel Xeon).", "Together these used 2.3 vCPU-hours."]}}